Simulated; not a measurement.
{"material": "amorphous As₃₀Ge₁₈Te₅₂", "nominal_atomic_percent": {"As": 30.0, "Ge": 18.0, "Te": 52.0}, "how_its_cells_were_made": "A learned potential (a NEP) cooled 6 melts of about 100 atoms (starting temperature 1200 K) at 0.7 K/ps, under 0.3 GPa, and another, PET-MAD, annealed them. VASP, in r²SCAN+rVV10 without spin, then relaxed each glass's atoms and volume at 0 K. The melts were cooled under a load, which was chosen to bring six trial glasses near their measured densities. So fast a quench leaves more disorder than a real glass has, and the composition may really crystallise or unmix.", "cell": "Number 1 of 6. One cell's values scatter about the glass's.", "atoms_in_the_cell": {"As": 30, "Ge": 18, "Te": 52}, "structure": {"method": "A learned potential's quench, last relaxed in r²SCAN+rVV10 by our DFT code.", "cubic_cell_side_angstrom": 14.866, "positions_angstrom": {"As": [[9.14, 12.41, 13.01], [2.86, 3.29, 12.09], [6.53, 14.65, 0.84], [1.06, 11.92, 4.99], [4.6, 6.24, 5.33], [4.44, 13.39, 1.34], [11.28, 1.07, 7.15], [6.69, 3.68, 1.42], [0.32, 5.24, 10.73], [5.66, 11.33, 2.05], [0.26, 7.41, 6.97], [6.05, 1.53, 2.56], [11.15, 6.02, 1.13], [10.15, 4.52, 10.0], [11.59, 6.46, 10.61], [12.8, 0.28, 8.93], [14.54, 1.84, 7.98], [13.52, 9.79, 2.69], [1.05, 10.48, 8.7], [0.32, 12.76, 11.93], [0.91, 7.69, 10.72], [10.32, 12.21, 0.34], [13.5, 0.79, 13.67], [13.29, 7.21, 0.7], [13.51, 5.94, 9.06], [10.64, 10.31, 9.94], [13.23, 12.86, 8.07], [4.21, 14.37, 12.21], [12.48, 11.34, 14.35], [8.03, 4.7, 3.28]], "Ge": [[13.58, 11.14, 4.72], [6.6, 4.73, 5.26], [10.72, 14.03, 5.68], [14.18, 11.64, 10.0], [2.15, 5.01, 9.04], [13.04, 13.3, 13.0], [2.31, 0.96, 12.7], [9.22, 10.12, 11.95], [0.8, 8.64, 3.03], [4.2, 12.34, 8.08], [0.74, 12.54, 7.34], [7.73, 0.89, 6.3], [7.45, 7.08, 2.73], [5.81, 0.81, 13.55], [7.13, 13.43, 6.88], [9.2, 9.99, 0.6], [3.93, 7.3, 1.35], [8.9, 2.87, 12.79]], "Te": [[6.85, 10.89, 14.62], [12.84, 9.73, 11.17], [7.37, 12.75, 3.38], [8.03, 5.0, 11.55], [5.98, 8.27, 4.52], [0.49, 14.6, 4.12], [11.65, 4.36, 3.18], [9.31, 0.91, 4.25], [2.66, 9.65, 1.48], [12.05, 0.63, 1.01], [2.91, 6.25, 13.92], [8.43, 5.59, 6.91], [9.46, 8.78, 2.91], [11.01, 13.5, 11.41], [11.27, 2.8, 11.66], [2.43, 14.41, 7.84], [12.44, 9.78, 6.64], [3.24, 7.35, 9.46], [13.53, 2.76, 2.06], [13.93, 1.84, 5.39], [5.38, 12.08, 5.51], [3.71, 5.24, 3.0], [14.35, 11.84, 1.27], [3.01, 0.72, 4.86], [9.06, 1.21, 8.54], [6.69, 9.34, 8.53], [12.62, 3.72, 7.93], [12.65, 5.19, 14.04], [0.47, 0.32, 10.99], [13.03, 7.36, 5.39], [10.28, 7.91, 8.88], [1.42, 4.09, 14.72], [5.65, 2.44, 6.17], [7.8, 0.7, 11.91], [12.22, 13.16, 3.75], [3.11, 11.12, 10.17], [1.32, 8.46, 13.19], [6.35, 7.18, 0.35], [6.42, 6.58, 8.54], [0.28, 6.18, 2.32], [1.27, 5.02, 6.55], [3.47, 1.91, 2.27], [3.62, 2.92, 9.47], [0.97, 0.5, 0.06], [1.86, 9.12, 5.39], [3.73, 12.43, 13.85], [5.11, 3.35, 13.46], [6.73, 9.58, 11.28], [9.36, 12.11, 6.74], [9.98, 8.28, 13.65], [9.02, 2.77, 0.54], [6.21, 13.51, 9.28]]}}, "density": {"method": "The volume that VASP's r²SCAN+rVV10 gave after the learned potential's quench.", "known_error": "It was about 4% under the measured density in 32 chalcogenide glasses and films.", "g_per_cm3": 5.15}, "thermal_conductivity": {"method": "Calculated by the harmonic theory of Allen and Feldman, in r²SCAN+rVV10 without spin, by our plane-wave PAW DFT code. That relaxed the cell's atoms again at its volume, to 0.003 eV/Å, and found its force constants by perturbation theory, at 300 eV and Γ. They were interpolated to 4×4×4 wavevectors, with the long-ranged forces of the Born charges. A mode's diffusivity sums its couplings to the others by the heat flux, and we gave that sum's delta function a Gaussian's standard deviation of 0.32 meV, which is four spacings of the lower half of the modes. The modes have Bose–Einstein statistics, and the structure is frozen at every temperature. Anharmonicity, the long free paths of sound waves, any electrons' heat and a film's interfaces are left out.", "known_error": "It usually reads low, and it failed its check on changes. For about 35 chalcogenide glasses and films at room temperature, it gave a median of about 0.75 of the measured value, and 0.6 to 1.15 for eight in ten. Most bulk selenides read about 0.7, as did Ge₂Sb₂Te₅, the best-measured film, while one laboratory's films and two Te-rich glasses mostly read high. It followed the changes among bulk Ge–Ga–Se glasses, but among like tellurides it did worse than assuming none. Other temperatures are unchecked, and many such glasses soften or crystallise below 600 K.", "cautions": ["Some of these results are doubtful; see the notes after them."], "at_300_k_w_per_m_k": 0.131, "along_x_y_and_z_at_300_k_w_per_m_k": [0.132, 0.132, 0.13], "by_temperature_w_per_m_k": {"100 K": 0.123, "150 K": 0.128, "200 K": 0.13, "250 K": 0.131, "300 K": 0.131, "400 K": 0.132, "500 K": 0.132, "600 K": 0.132}, "notes_on_the_results": {"cautions": ["In this cell, some interpolated modes away from Γ are imaginary, and are left out."]}}, "dielectric_response": {"method": "Perturbation theory in r²SCAN+rVV10 by our DFT code, on one shifted k-point, with the ions' part from the harmonic modes at Γ. One soft mode can dominate that part in a cell.", "known_error": "These weren't checked against measurements, and defect levels in a quenched cell's gap can inflate them. In 99 chalcogenide cells the electronic constant was a median 6% above that of a method in VASP, and the static one 9%. In this cell, the program warned that the k-points may be too few for this response.", "electronic_dielectric_constant": 13.5, "static_dielectric_constant": 23.2, "mean_born_charges_e": {"As": 0.44, "Ge": 1.8, "Te": -0.88}}, "run_times": ["r²SCAN+rVV10 relaxation, perturbation theory with a field and Allen–Feldman sums in our DFT code (100 atoms): 2,618 s on 16 vCPUs (AMD EPYC)."]}